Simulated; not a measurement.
{"formula": "Cr3B4", "space_group": "Immm", "property": "relaxed structure and ground state", "method": {"name": "r²SCAN+D4", "program": "dft", "in_general": "The crystal is relaxed with density functional theory in a plane-wave PAW code, using r²SCAN+D4, with spin. That is r²SCAN, a meta-GGA functional, with the D4 correction for dispersion forces. DFT starts from a learned potential's guess (PET-MAD or PET-OMat) where that lies near the starting structure, and from the starting structure too where the guess goes far. A few collinear magnetic orders are tried wherever a moment survives, and the relaxation keeps the starting symmetry unless such an order lowers it. All this is at 0 K, for perfectly ordered crystals, without zero-point energy, spin–orbit coupling or a Hubbard U. D4 adds an attraction between pairs of atoms, whose strength goes by their elements, their numbers of neighbours and their estimated charges, and a term for triples. For many elements the pairs' strength can change abruptly with the number of neighbours, which put steps of up to 40 meV per atom in the energies of their measured crystals as we scaled the cells. Such steps turned up with Be, Na, Mg, K, Ca, Cr, Mn, Fe, Co, Ni, Rb, Sr, Tc, Ru, Pd, In, Sn, Cs, Ba, Eu, Re, Os, Tl and Pb, though seldom with some of them. Smaller ones, of up to about 7 meV per atom, also turned up with some of the other elements, most often Mo and W.", "caveats": ["In our tests, without D4, r²SCAN made most magnetic metals' net moments too large, a few by over half. A weak moment can be several times too large, and even a large one may not be real.", "r²SCAN puts the magnetic metals Cr, Fe and Co too low in energy beside many of their compounds, so one that has been made can seem unstable, most of all where that element is among its competing phases. In our tests, the formation energies of CoSb, Co₂P, Zr₂Co, HfCo₂, FeGe, FeSi and Cr₃Si lay about 0.1 to 0.2 eV per atom above measured ones, but those of Pt's alloys with Cr or Fe (CrPt₃, FePt, FePt₃ and Fe₃Pt) lay about as far below."]}, "notes": ["r²SCAN puts the magnetic metals Cr, Fe and Co too low in energy beside many of their compounds, so one that has been made can seem unstable, most of all where that element is among its competing phases. In our tests, the formation energies of CoSb, Co₂P, Zr₂Co, HfCo₂, FeGe, FeSi and Cr₃Si lay about 0.1 to 0.2 eV per atom above measured ones, but those of Pt's alloys with Cr or Fe (CrPt₃, FePt, FePt₃ and Fe₃Pt) lay about as far below.", "In our tests, without D4, r²SCAN made most magnetic metals' net moments too large, a few by over half. A weak moment can be several times too large, and even a large one may not be real.", "The dispersion term of r²SCAN+D4 can change abruptly with an atom's number of neighbours. As we scaled measured crystals' cells, this put steps of up to 41 meV per atom in the energies of some with Cr. We didn't check this crystal or its elements' references for such a step. One could make its cell and energy wrong."], "structure": {"cell": {"a": 2.918, "b": 2.972, "c": 12.842}, "sites": [["Cr", "2a", 0, 0, 0], ["Cr", "4j", 0.5, 0, 0.1855], ["B", "4i", 0, 0, 0.4338], ["B", "4j", 0.5, 0, 0.3592]], "relaxed_in": "r²SCAN+D4", "starting_structure": "a measured one from the Crystallography Open Database", "before_relaxation": {"space_group": "Immm", "cell": {"a": 2.952, "b": 2.986, "c": 13.02}, "sites": [["Cr", "2a", 0, 0, 0], ["Cr", "4j", 0.5, 0, 0.1861], ["B", "4i", 0, 0, 0.4351], ["B", "4j", 0.5, 0, 0.3607]]}}, "values": {"volume_Å3_per_atom": 7.96, "density_g_per_cm3": 5.94, "formation_energy_eV_per_atom": -0.423, "band_gap_eV": 0.0, "magnetic_order": "antiferromagnetic", "net_spin_moment_μB_per_formula_unit": 0.0, "largest_atomic_spin_moment_μB": 1.52}, "measured": ["Measured at an unlisted temperature: a = 2.952 Å, b = 2.986 Å and c = 13.020 Å (Acta Chemica Scandinavica, 1961; COD 1511725). The relaxed volume is 3.0% smaller. In the measured cell, the relaxed fractional coordinates put every atom within 0.02 Å of its measured place."], "notes_on_the_results": {"notes": ["Relaxed Cr₃B₄: space group Immm, 7 atoms in the primitive cell, 7.96 Å³ per atom, 5.94 g/cm³", "Neighbours: Cr1 has 12 B (8 at 2.25 and 4 at 2.34 Å) and 8 Cr (4 at 2.79, 2 at 2.92 and 2 at 2.97 Å). Cr2 has 7 B (2 at 2.13, 4 at 2.16 and 1 at 2.23 Å) and 10 Cr at 2.66 to 2.97 Å. B1 has 3 B (1 at 1.70 and 2 at 1.75 Å) and 6 Cr (2 at 2.13 and 4 at 2.25 Å). B2 has 2 B at 1.75 Å (113° apart) and 7 Cr (4 at 2.16, 1 at 2.23 and 2 at 2.34 Å).", "Formation energy: −0.423 eV per atom, from antiferromagnetic bcc Cr (space group Im-3m) and α-rhombohedral B (space group R-3m).", "Magnetism: antiferromagnetic, with no net moment. Spins are opposed in half of the Cr2–Cr2 pairs at 2.66 Å and in half of the Cr1–Cr2 pairs at 2.79 Å. The moments within atomic spheres, whose radii are about 0.4 of each atom's shortest bond and so grow with it, are Cr1 ±1.52, Cr2 ±0.82 μB.", "This is the lowest state found from 17 collinear starts. On the structure relaxed from parallel spins, rougher runs with fewer k-points give the states these energies in meV per Cr, by the share of pairs that are opposed: this order (half of Cr2–Cr2 at 2.66 Å, half of Cr1–Cr2 at 2.79 Å, half of Cr1–Cr1 at 2.94 Å and all of Cr2–Cr2 at 4.74 Å), −16.4; half of Cr2–Cr2 at 2.66 Å, half of Cr1–Cr2 at 2.79 Å, all of Cr1–Cr1 at 2.94 Å and all of Cr2–Cr2 at 4.74 Å, −3.3; parallel (0.4 to 1.5 μB on Cr), 0; all of Cr2–Cr2 at 2.66 Å, all of Cr1–Cr2 at 2.79 Å, none of Cr1–Cr1 at 2.94 Å and none of Cr2–Cr2 at 4.74 Å (0.3 to 1.5 μB on Cr), +6.2. With each relaxed and with the full k-points, this state lies 20 meV per Cr below parallel spins. The list leaves out further states, from +4.8 up.", "This order strains the crystal by up to 0.4%, which is averaged out in the structure above.", "Band gap (r²SCAN+D4): none, so it is a metal. The density of states at the Fermi level, averaged over about 0.1 eV, is 0.48 per eV per atom."]}, "run_times": {"this_calculation": ["r²SCAN+D4 single point, 7 runs: from 4 s (7 atoms, 160 k-points, spin-polarised) to 8 s (14 atoms, 288 k-points, spin-polarised, light settings) on 4 vCPUs (AMD EPYC), summing to 40 s.", "r²SCAN+D4 single point, 12 runs (spin-polarised): from 4 s (14 atoms, 288 k-points, light settings) to 19 s (14 atoms, 768 k-points) on 16 vCPUs (AMD EPYC), summing to 88 s.", "r²SCAN+D4 relaxation, 5 runs (spin-polarised): from 6 s (7 atoms, 675 k-points, 7 steps) to 14 s (14 atoms, 288 k-points, 8 steps) on 16 vCPUs (AMD EPYC), summing to 55 s.", "r²SCAN+D4 relaxation (7 atoms, 675 k-points, 7 steps): 10 s on 4 vCPUs (AMD EPYC).", "r²SCAN+D4 single point, 4 runs (spin-polarised, light settings): from 19 s (7 atoms, 576 k-points) to 66 s (7 atoms, 512 k-points) on 4 vCPUs (AMD EPYC), summing to 2.5 min.", "r²SCAN+D4 single point, 2 runs (14 atoms, 288 k-points, spin-polarised, light settings): 30 to 31 s each on 16 vCPUs (AMD EPYC).", "r²SCAN+D4 relaxation, with its SCF unconverged (7 atoms, 576 k-points, spin-polarised, 5 steps): 41 s on 16 vCPUs (AMD EPYC).", "r²SCAN+D4 relaxation (7 atoms, 576 k-points, spin-polarised, 15 steps): 2.3 min on 16 vCPUs (AMD EPYC).", "r²SCAN+D4 single point with band energies (14 atoms, 972 k-points, bands at 575 k-points, spin-polarised): 22 s on 16 vCPUs (AMD EPYC).", "Together these used 2.0 vCPU-hours."]}}